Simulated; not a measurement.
{"title": "F• breaking the Si–Si back bond of (*Si)(*SiF)SiF₂, on Si(110), with one F on each top Si atom (after 1 F₂)", "sort": "a radical's attack on a back bond", "process": "chemical etching, by neutral molecules or atoms in a vacuum, with no ions, light or solvent", "equation": "(*Si)(*SiF)SiF₂ + F(g) → (*SiF)SiF₃ + *Si•", "notation": "A star marks an atom that is bound to the rest of the solid, a dot a dangling bond, and (g) one molecule or atom in the gas.", "surface": "Si(110), with one F on each top Si atom. It was made from the H-ended face, with F in place of each H. The surface had already been through (*Si)(*SiF)₂SiF + F₂(g) → (*Si)(*SiF)SiF₂ + *SiF₂. Each earlier step gave the lowest such product that a search found, whatever its barrier.", "molecules": ["F, fluorine atom"], "series": [{"series": "A radical breaks one of a surface atom's bonds (the surface: Si(110), with one F on each top Si atom; the site: 1; the bond: to *Si (a back bond); the atom's end groups: F₂; the atom's bonds to the solid: 2; the atom that the radical attacks: the reacting one; the earlier steps: 1 × F₂)", "what_changes": "the etchant", "here": "F"}, {"series": "A radical breaks one of a surface atom's bonds (the etchant: F; the surface: Si(110), with one F on each top Si atom; the site: 1; the atom's end groups: F₂; the atom's bonds to the solid: 2; the atom that the radical attacks: the reacting one; the earlier steps: 1 × F₂; the kind of bond: one to the solid)", "what_changes": "the bond", "here": "to *Si (a back bond)"}, {"series": "A radical breaks one of a surface atom's bonds (the etchant: F; the atom's end groups: F₂; the atom's bonds to the solid: 2; the atom that the radical attacks: the reacting one; the earlier steps: 1 × F₂; the kind of bond: one to the solid)", "what_changes": "the surface and its site, and where an atom has unlike bonds the one that breaks", "here": "Si(110), with one F on each top Si atom; site 1; (*Si)(*SiF)SiF₂; bond to *Si (a back bond)"}, {"series": "A radical breaks one of a surface atom's bonds (the etchant: F; the surface: Si(110), with one F on each top Si atom; the site: 1; the atom's end groups at first: F; the atom that the radical attacks: the reacting one; the kind of bond: one to the solid; the earlier steps' gas: F₂)", "what_changes": "the number of earlier steps on that atom, and where an atom has unlike bonds the one that breaks", "here": "1, (*Si)(*SiF)SiF₂, bond to *Si (a back bond)"}], "method": {"slab": "The slab was cut from the bulk crystal, with 5 atomic layers and an H-capped back. The lowest layer and its H are held. For this record DFT relaxed all but the 24 held atoms of the slab's 86 (Si₆₀H₁₂F₁₄), in a periodic cell of 11.53 by 10.87 Å at 90° (1.25 nm²) that is 25 Å high. The cell's sides and the held atoms' places were set beforehand, with our DFT code, another plane-wave PAW code.", "dft": "Plane-wave PAW DFT in VASP 6.6.1, with a cutoff of 500 eV, a 2×2 mesh of k-points shifted from Γ by 0.5 and 0.5 of a step, Gaussian smearing of 0.01 eV and a dipole correction. Each gas is one molecule in a box, at the same cutoff. The PAW datasets are VASP's F_GW_new, H_GW and Si, whose projectors are applied in real space on slabs. Structures were converged on r²SCAN+rVV10's own forces, to 0.03 eV/Å unless a doubt says otherwise, by our optimiser, in which a learned potential only chooses the next point. Each energy is then a single point from a fresh start, with its total moment held at a whole number. Where a closed shell on a slab had orbitals that polarise easily, or a narrow gap, a start with opposed moments was tried too, and a triplet if that won, if the gap was narrow or, in r²SCAN+rVV10, if one atom had filled and empty levels close together. A molecule with a small gap was tried at other total moments. Other methods began from r²SCAN+rVV10's moments, and on a slab kept an open shell's total. The lowest state is given, and that search can miss a lower one. The values in HSE06-D3(BJ), rev-vdW-DF2 and RPBE are such single points on r²SCAN+rVV10's structures, and not those methods' own minima or saddles. RPBE has no dispersion term, so can put a state that dispersion binds, as it does a large adsorbed molecule, far too high. Short launches in RPBE start each run, seed its spins, and print the charges of r²SCAN+rVV10's orbitals, which they then hold still. Their energies and forces, of which VASP can warn, aren't used. HSE06's exact exchange is on VASP's coarser grid (PRECFOCK = Fast), which by an estimate puts about 1% of such cases off by 0.02 to 0.05 eV, or over 10% of a small value.", "search": "Paths were searched with the potential PET-MAD (PET-MAD-S 1.6, learned from r²SCAN without spin), with D3(BJ) added. From 1 choice of reacting atoms it relaxed 80 poses with the bonds half made, tried to climb from 1 of them to saddles, and drove the bonds from 26 other starts, and found 0 paths. The lowest paths, if any, were then tried in DFT. A lower path, or another reaction altogether, may exist. Any barrier between the gas and the path's start wasn't searched for in DFT. Beside those counts, a second search from 21 new starts, with another learned potential, offered DFT no further path. Paths that begin after some other reaction were refused. That was so for 25 of the first search's tries, so another reaction may come first. The lowest product was also sought by a second search, from new starts. Products with no other broken bond were also sought from every side of the bond. The searches for paths gave DFT none of this step. In a further try DFT led the etchant to the bond along 3 open lines, which PET-MAD had helped to choose. On a line, one of the etchant's atoms was held near points 0.2 Å apart while the rest relaxed roughly, and was then let go. Saddles were sought freely from the humps of any line that ended as asked. Of 3 starts, 2 gave the step's new bonds with no other change, and 1 took the etchant to another atom or bond. The path that is given came from that try.", "clusters": "A value “on a cluster” is the slab's in HSE06-D3(BJ), plus the named method's less HSE06-D3(BJ)'s on H12F3Si6, which is cut from each structure around the reacting atoms, with H on its 12 cut bonds. A gas is its own cluster. Those runs are PySCF's, all-electron and scalar-relativistic (X2C), with density fitting and no counterpoise correction. The functionals are in x2c-TZVPPall with added diffuse functions, and the VV10 and rVV10 terms are evaluated on densities that were converged without them. CCSD(T) is on restricted Hartree–Fock orbitals in x2c-TZVPPall, with a frozen core, and without the empty natural orbitals that MP2 and HSE06 hardly fill. MP2 adds those orbitals and the step to x2c-QZVPPall with diffuse functions, without extrapolating. Whatever the cluster leaves out, such as most of a molecule's binding by dispersion, stays the hybrid's. As a test of the cut, the change from r²SCAN+rVV10 to HSE06-D3(BJ) in the reaction energy differs by 0.03 eV between cluster and slab, or 1% of that value. In six steps of deposition, ωB97M-V's values on a cluster lay a mean 0.07 eV (6%) from its values on the whole slab in our DFT code, mostly binding more, and 0.19 eV (25%) for one adsorption.", "zero_point_terms": "They are harmonic, from the vibrations of 9 atoms at and around the reacting bonds, with all the others held. DFT's are from central differences of 0.03 Å, which soften the turning of an X–H, so that a free H₂'s or HF's reads up to about 200i cm⁻¹. "}, "known_errors": ["For five abstractions of H from silanes and germane by H or Br atoms in the gas, whose measured activation energies are 0.03 to 0.22 eV, r²SCAN+rVV10 and HSE06-D3(BJ) gave no barrier, and CCSD(T) on r²SCAN+rVV10's paths was 67% too low, so all missed our mark. The highest step of one atom's removal didn't predict the measured activation energies of eight whole etches of Si and SiO₂, and missed our mark. Three of those, all by halogens or their atoms, had a stage for which no path to a stable product was found, and the other five were off by 0.8 eV on average (about 80%). These checks, and any counts of repeated searches, are from calculations in our DFT code, another code. The quickest 26 of 28 steps that were searched afresh in both codes had the same sort of outcome, though in one a search found only a part of the path. Their r²SCAN+rVV10 barriers and other energies differed by a mean 0.018 eV (under 2%), and by at most 0.05 eV but for two reaction energies (0.13 and 0.28 eV), whose searches probably found different products. The other 2 weren't compared.", "In a random 44 steps with a whole barrier, a harder search from another seed moved that by a mean 0.04 eV (3%), and lowered no highest saddle by over 0.05 eV, but in two it found only a barrier 0.3 or 0.5 eV (5 or 48%) higher. Of eight with a partial or stray path, it lowered one by 1.05 eV (75% of those barriers' mean). Of 11 with no barrier, it gave a saddle in one. ", "Energies are electronic ones, extrapolated to no smearing, with no zero-point, thermal or entropy terms and no spin–orbit coupling. They hold for this slab and coverage, and the slab's size wasn't varied for this case.", "A surface that earlier steps prepared may not be in its lowest form. ", "An earlier step can leave the site far uphill, by up to 4 eV on diamond and SiC and about 1 eV on H-ended (110) faces of Si and Ge. The next step can relieve that strain, which may then be half or more of its reaction energy."], "doubts": ["Semilocal DFT spreads an unpaired electron too widely, which usually lowers a radical's barriers, and can remove them."], "reacting_bonds": {"mechanism_searched": "The radical binds to the reacting Si atom, and the bond parts. An attack on the bond's other atom is another step.", "site_and_mechanism": "directly", "bonds_to_form": ["Si49–F87"], "bonds_to_break": ["Si49–Si46"]}, "outcome": "No barrier was found along this path. DFT followed it to the reacted state. It starts 0.26 eV below the reactants apart, with the gas's nearest atom 3.1 Å from one of the surface's. The etchant was led in along one line, and was let go 2.2 Å from the atom at which it was aimed. From any point to a later one the energy rose by no more than 0.01 eV. A free etchant may well be drawn to another atom first.", "values": [{"quantity": "barrier from the path's start to its end", "definition": "No saddle was found, in r²SCAN+rVV10. The other methods didn't test that.", "eV": {"r²SCAN+rVV10": 0.0}}, {"quantity": "reaction energy", "definition": "The energy of the path's end less that of the reactants apart. It's negative where the step releases energy. The product is the minimum in which this path ends, and may not be the lowest.", "eV": {"r²SCAN+rVV10": -4.21, "CCSD(T) on a cluster": -4.11, "HSE06-D3(BJ)": -4.0, "rev-vdW-DF2": -4.27, "RPBE": -3.88, "ωB97M-V on a cluster": -4.12}, "agreement": "The slab's 3 methods with dispersion agree on the sign, and span 0.27 eV, or 6% of r²SCAN+rVV10's value. RPBE, without dispersion, has the same sign as r²SCAN+rVV10.", "zero_point_term_to_add_eV": {"r²SCAN+rVV10": 0.06}}, {"quantity": "reaction energy to the lowest product found", "definition": "The same equation's energy, to the lowest product of a separate search over sites and conformers, which a learned potential proposed and DFT relaxed. No path to that product was calculated. This case's series take this value. Its route or site: directly. In it Si46 is bonded to Si37, Si39 and Si28; Si49 is bonded to F87, F85, F73 and Si56; F87 is bonded to Si49.", "eV": {"r²SCAN+rVV10": -4.67, "HSE06-D3(BJ)": -4.53, "rev-vdW-DF2": -4.78, "RPBE": -4.78}, "agreement": "The slab's 3 methods with dispersion agree on the sign, and span 0.25 eV, or 5% of r²SCAN+rVV10's value. RPBE, without dispersion, has the same sign as r²SCAN+rVV10."}], "states": {"about": "All of these are r²SCAN+rVV10's, unless a key names another method. An atom's number is its place in the cell, and a bonded neighbour is any atom within about 1.3 times the sum of the covalent radii, which at a saddle can be a mere contact. Energies count from the surface before the step, with any arriving gas far away. An atom's moment is that within its Voronoi cell. A slab's gap and edges are those of the whole thin slab at its k-points, surface states and underside included, so they aren't the material's own. Those points omit Γ, so they can overstate even the slab's gap, and serve only to compare states. The dipole is the whole cell's, and is positive where its positive end is on top. Bader's charges are left out where their basins were doubtful, and on a slab with covalent bonds between like atoms, where their signs can mislead. Hirshfeld's are on another scale, and are usually several times smaller. ", "in_order": [{"state": "the surface before the step", "is": "a minimum", "lengths_Å": {"Si49–Si46": 2.34}, "bonded_neighbours_Å": {"Si46": "Si49 2.34, Si28 2.35, Si39 2.35, Si37 2.36", "Si49": "F73 1.59, F85 1.60, Si46 2.34, Si56 2.36"}, "hirshfeld_charges_e": {"Si46": -0.02, "Si49": 0.32}, "gap_eV": {"r²SCAN+rVV10": 2.02, "HSE06-D3(BJ)": 2.45}, "band_edges_from_the_vacuum_eV": {"r²SCAN+rVV10": {"highest_filled": -7.08, "lowest_empty": -5.07}, "HSE06-D3(BJ)": {"highest_filled": -7.45, "lowest_empty": -4.99}}, "dipole_e_Å": -1.25}, {"state": "the arriving gas", "is": "an atom of F", "bonded_neighbours_Å": {"F87": "none"}, "hirshfeld_charges_e": {"F87": 0.0}, "moments_muB": {"molecule": 1.0, "F87": 1.0}}, {"state": "the path's start", "is": "no minimum, but the outer end of the line along which the etchant was led", "energy_eV": -0.26, "lengths_Å": {"Si49–F87": 3.47, "Si49–Si46": 2.34}}, {"state": "the path's end", "is": "a minimum", "energy_eV": -4.21, "lengths_Å": {"Si49–F87": 1.57, "Si49–Si46": 3.45}, "bonded_neighbours_Å": {"Si46": "Si28 2.32, Si39 2.33, Si37 2.33", "Si49": "F87 1.57, F73 1.59, F85 1.60, Si56 2.35", "F87": "Si49 1.57"}, "hirshfeld_charges_e": {"Si46": 0.03, "Si49": 0.45, "F87": -0.17}, "moments_muB": {"cell": 1.0, "Si46": 0.6}, "gap_eV": {"r²SCAN+rVV10": 1.13, "HSE06-D3(BJ)": 1.5}, "dipole_e_Å": -1.28}]}, "structures": {"about": "Positions in Å of the reacting groups and the atoms that hold them, with the vacuum along +z. The minima and saddles are r²SCAN+rVV10's. The slab is periodic in its plane, so two bonded atoms may be printed a cell apart.", "the path's start": "Si28 5.76 4.07 11.04; Si37 3.80 1.28 13.01; Si39 7.67 1.35 12.95; Si46 5.71 2.65 12.90; Si49 5.38 3.63 15.01; Si56 3.88 5.44 14.94; F73 4.54 2.53 15.80; F85 6.80 3.52 15.74; F87 5.44 4.62 18.33", "the path's end": "Si28 5.76 4.07 11.01; Si37 3.80 1.30 13.07; Si39 7.67 1.36 12.96; Si46 5.71 2.62 12.81; Si49 5.26 3.91 15.98; Si56 3.80 5.46 14.97; F73 4.46 2.54 15.84; F85 6.71 3.44 15.50; F87 5.34 4.24 17.51"}, "run_times": ["search for the lowest product with the learned potential PET-MAD and D3(BJ), 3 runs (86 to 87 atoms): 159 to 332 s each on 16 vCPUs (AMD EPYC, Intel Xeon).", "relaxations with the learned potential PET-MAD and D3(BJ) (86 atoms): 200 s on 8 vCPUs (AMD EPYC).", "search for the step's paths with the learned potential PET-MAD and D3(BJ), 2 runs (87 atoms): 1,833 to 2,545 s each on 16 vCPUs (AMD EPYC, Intel Xeon).", "starts for a second search with the learned potential PET-MAD and D3(BJ), 2 runs (87 atoms): 120 to 145 s each on 8 vCPUs (AMD EPYC, Intel Xeon).", "searches for saddles and their ends with a learned potential, and not DFT, 2 runs (87 atoms): 26 to 35 s each on one shared H100.", "search for open lines to the bond with the learned potential PET-MAD and D3(BJ) (87 atoms): 691 s on 16 vCPUs (AMD EPYC).", "first guesses at the step's saddles with the learned potential PET-MAD and D3(BJ) (87 atoms): 104 s on 16 vCPUs (AMD EPYC).", "relaxations with a learned potential, and not DFT (87 atoms): 11 s on one shared H100.", "checks of the proposed structures with the learned potential PET-MAD and D3(BJ) (87 atoms): 18 s on 8 vCPUs (AMD EPYC).", "search for an intact product with the learned potential PET-MAD and D3(BJ) (87 atoms): 335 s on 16 vCPUs (Intel Xeon).", "single points of a molecule or a capped cluster in HSE06-D3(BJ), ωB97M-V, r²SCAN+rVV10, in a triple-zeta basis, in PySCF, 3 runs (1 to 21 atoms): 9 to 504 s each on 8 vCPUs (AMD EPYC, Intel Xeon).", "CCSD(T) of a molecule or a capped cluster in a triple-zeta basis, with MP2 in a quadruple-zeta one, in PySCF (20 atoms): 587 s on 16 vCPUs (AMD EPYC).", "CCSD(T) of a molecule or a capped cluster in a triple-zeta basis, with MP2 in a quadruple-zeta one, in PySCF (1 atoms): 8 s on 8 vCPUs (AMD EPYC).", "CCSD(T) of a molecule or a capped cluster in a triple-zeta basis, with MP2 in a quadruple-zeta one, in PySCF (21 atoms): 4,735 s on 32 vCPUs (AMD EPYC)."]}